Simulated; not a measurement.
{"property": "hyperfine couplings of a paramagnetic defect, as ESR and ENDOR would see them", "host": "α-Al₂O₃", "formula": "Al2O3", "defect": "F on a site of O next to a vacancy of Al", "symbol": "F_O–v_Al", "charge": 0, "spin_S": "1", "method": "Every coupling is calculated by DFT, and not measured, in the plane-wave PAW program VASP 6.6.1 (a patched build), with the tensors as in Szász, Hornos, Marsman and Gali (Phys. Rev. B 88, 075202). Each is under its method's name: the screened hybrid HSE06; DD-PBE0, an unscreened hybrid with a share of 1/ε∞ = 0.322 of exact exchange (with ε∞ from r²SCAN in our DFT code); the meta-GGA r²SCAN; or the GGA PBEsol. With less exact exchange a trapped carrier tends to spread further. The cell has 190 sites, on r²SCAN's lattice from our DFT code, with the Γ point alone, a cutoff of 400 eV and the PAW files Al_GW, F and O. The starting structure and the spin came from an earlier search over sites, shapes and spins, in r²SCAN and HSE06 in our DFT code. HSE06 relaxed it at that spin, aiming at forces under 0.05 eV/Å. Each method was then made self-consistent at that one structure and spin, from HSE06's orbitals. The contact term includes VASP's perturbative term for the core's polarisation at F and O, which VASP finds with a GGA's potential in every method. It leaves out the frozen core's polarisation at Al. No zero-field splitting is given, since this method can't give one for spins on heavier atoms or on separate anions. The calculation is scalar-relativistic, with no spin–orbit coupling, and so has no g shift and no orbital term. It has no vibrations either. Nuclear spins, moments and abundances are from EasySpin's table, after Stone (IAEA INDC(NDS)-0658 and 0650).", "lab_check": "For nuclei other than transition-metal guests' own, the method passed its check against 73 measured couplings of 45 centres: HSE06's median error in a coupling's size was 7%, with 65 within 30%. DD-PBE0's was 7%, r²SCAN's 10% and PBEsol's 19%. HSE06's median error in 16 measured quadrupole couplings' sizes was 8%, and 58 of 71 centres had the point group of their source's model. Signs weren't checked, and many of the measured values were read from abstracts or from others' tables. Another 8 measured centres have no finished calculation.", "known_error": "In tests in HSE06 on a few centres, the largest coupling of the atom with the most spin changed by up to 7% in a cell twice as large (5 centres, in SiC, AlN, Si₃N₄ and HfO₂), by up to 3% with a higher cutoff and finer grids (9 centres), and by under 1% when relaxed further (10). In the first two of those tests, weaker couplings changed by up to 11% and 6%. All of those were at the Γ point. For five more centres in smaller cells of InGaZnO₄, In₂O₃ and ZnO, three of them at a mean-value point, the higher cutoff and finer grids changed none by over 4%. In narrower gaps the spin reaches further, and the errors are larger: for Se⁺ in Si, in PBEsol, 512 sites on a mesh changed the nearest Si's coupling by about 20%, and a weaker one by over a factor of two. Each PAW file was tested on a few small radicals or free ions, against all-electron X2C in PySCF in the same functional, with the coupling's operator by our own code. Each isotope below has VASP's error in a for the worst test with s-like spin, and for the worst with pure p or d spin, whose a comes from polarisation alone, where there was such a test. Those errors are percentages of the all-electron HSE06 value, and a positive one lies on the side away from zero. With p or d spin, much of r²SCAN's and PBEsol's difference from HSE06 in a is this error in the core's treatment, so b and the atoms' spins compare the functionals more fairly. The field gradients weren't tested in that way. Quadrupole couplings of B, Zn, Ga, Ge and In may be somewhat off. Searching 61 defects again, with three times the random moves, found a lower state at 7 of their 183 stable charges (4%).", "definitions": "Couplings are for H = S·A·I, with the state's whole spin S, and include the sign of the isotope's magnetic moment. The isotropic part a is the contact term. The axial part b is half of the dipolar principal value of largest size, so an axial tensor has a + 2b along its axis and a − b across it. At g = 2, 28.0 MHz splits a line by 1 mT. Vzz is the electric field gradient's principal value of largest size, and η is |Vxx − Vyy|/|Vzz|. In the methods other than HSE06, b and Vzz are from the principal values whose axes lie nearest to HSE06's. An atom's spin is the net spin, in electrons, of all the space that is nearer to it than to any other atom, so a vacancy's is shared among its neighbours. The parts by angular momentum are those within its PAW sphere, which misses much of a diffuse orbital and can take in some of a neighbour's. Places are in Å from the defect's middle. They and the axes are in the Cartesian frame of the primitive cell below. A small v is a vacancy.", "notes": ["Another state, with S = 0, was relaxed too, and in HSE06 lies 0.26 eV above this one.", "The quadrupole coupling of Al may be somewhat too small, through its PAW file."], "structure_in_HSE06": {"in_words": "One F lies on a 4-fold site of O, with 3 Al at 1.85 to 2.06 Å. A 6-fold site of Al is empty, 1.94 Å from the F.", "atoms_as_element_x_y_z_spin": ["F 0.46 0.73 -0.45 0.00", "Al -0.50 2.07 -1.28 0.00", "Al 1.97 0.66 -1.75 0.00", "Al 1.91 0.57 1.01 0.00", "O 0.37 -2.42 -0.41 0.79", "O -2.34 -0.61 -0.41 0.79", "O -1.24 -2.06 1.86 0.03", "O 1.09 -0.73 1.86 0.01", "O -1.22 0.61 1.87 0.01", "Al -0.46 -0.73 2.89 0.00", "O 2.64 1.88 -0.41 0.00", "O 0.99 2.01 -2.56 0.00", "O 2.62 -0.60 -0.39 0.00"]}, "spin_on_all_atoms_by_element": {"HSE06": {"Al": -0.03, "F": 0.0, "O": 2.02}, "DD-PBE0": {"Al": -0.03, "F": 0.0, "O": 2.03}, "r²SCAN": {"Al": -0.03, "F": 0.0, "O": 2.02}, "PBEsol": {"Al": -0.01, "F": 0.0, "O": 2.01}}, "isotopes": {"¹⁹F": {"I": "1/2", "γ/2π_MHz/T": 40.078, "natural_abundance_percent": 100.0, "tests_on_radicals": {"with s-like spin": {"all_electron_a_in_HSE06_MHz": 999, "VASP's_error_percent": {"HSE06": -1, "r²SCAN": 7, "PBEsol": 0}}, "with pure p spin": {"all_electron_a_in_HSE06_MHz": 153, "VASP's_error_percent": {"HSE06": 32, "r²SCAN": 205, "PBEsol": 59}}, "VASP's_error_in_b_in_HSE06_percent": 1}}, "¹⁷O": {"I": "5/2", "γ/2π_MHz/T": -5.774, "Q_barn": -0.0256, "natural_abundance_percent": 0.038, "tests_on_radicals": {"with s-like spin": {"all_electron_a_in_HSE06_MHz": -275, "VASP's_error_percent": {"HSE06": 3, "r²SCAN": 15, "PBEsol": 6}}, "with pure p spin": {"all_electron_a_in_HSE06_MHz": -58.8, "VASP's_error_percent": {"HSE06": 5, "r²SCAN": 69, "PBEsol": 19}}, "VASP's_error_in_b_in_HSE06_percent": 2}}, "²⁷Al": {"I": "5/2", "γ/2π_MHz/T": 11.103, "Q_barn": 0.1466, "natural_abundance_percent": 100.0, "tests_on_radicals": {"with s-like spin": {"all_electron_a_in_HSE06_MHz": 640, "VASP's_error_percent": {"HSE06": -1, "r²SCAN": -5, "PBEsol": 0}}, "with pure p spin": {"all_electron_a_in_HSE06_MHz": -118, "VASP's_error_percent": {"HSE06": 4, "r²SCAN": 11, "PBEsol": -4}}, "VASP's_error_in_b_in_HSE06_percent": 0}}}, "about_the_shells": "No symmetry was imposed on the runs. The approximate point group has those of the crystal's operations that keep the nearby atoms within 0.07 Å (0.2 Å in a flexible network, if its bonds match), and the main spins and their couplings within 15%, in HSE06 or on a mesh if one was run. Spins and tensors are averaged over it, since the supercell and its k-point often have less symmetry than the defect. Where they split like nuclei by more than that, the group found is too low. A shell is the nuclei of one element that lie about as far from the defect's middle and whose principal values match within about 5% of the largest, by symmetry or by chance. Its values are their mean, and its place, neighbours and axis are those of one of them. Only the defect's own atoms, those with the most spin and the most strongly coupled are given, and none that lies nearly as close to the defect's image in the next cell. The values are for one frozen structure, whose spin can be gathered on fewer atoms than ESR finds. A real centre that hops or tunnels between like distortions shows their average, and one on another of the host's sites may differ.", "approximate_point_group": "C1", "shells": [{"nucleus": "¹⁹F", "count": 1, "role": "the defect's own", "place_Å": "0.46 0.73 -0.45", "from_the_nearest_atom_with_the_most_spin_Å": 3.1, "neighbours": "3 Al at 1.85 to 2.06 Å", "spin_on_each_atom": {"HSE06": 0.003, "DD-PBE0": 0.003, "r²SCAN": 0.002, "PBEsol": 0.002}, "spin_in_its_sphere_in_HSE06": {"p": 0.002}, "isotropic_a_MHz": {"HSE06": -0.17, "DD-PBE0": 0.62, "r²SCAN": -1.37, "PBEsol": -2.81}, "core's_part_of_a_in_HSE06_MHz": -1.33, "axial_b_MHz": {"HSE06": 3.08, "DD-PBE0": 3.16, "r²SCAN": 2.78, "PBEsol": 2.03}, "principal_values_in_HSE06_MHz": [5.99, -4.21, -2.28], "axis_of_b_in_HSE06": "0.58 0.81 0.02"}, {"nucleus": "¹⁷O", "count": 2, "role": "the one with the most spin in HSE06", "place_Å": "-2.34 -0.61 -0.41", "neighbours": "3 Al at 1.87 to 1.94 Å", "spin_on_each_atom": {"HSE06": 0.788, "DD-PBE0": 0.823, "r²SCAN": 0.705, "PBEsol": 0.589}, "spin_in_its_sphere_in_HSE06": {"s": 0.012, "p": 0.644}, "isotropic_a_MHz": {"HSE06": -24.6, "DD-PBE0": -27.6, "r²SCAN": -45.2, "PBEsol": -12.9}, "core's_part_of_a_in_HSE06_MHz": 51.2, "axial_b_MHz": {"HSE06": -61.2, "DD-PBE0": -63.6, "r²SCAN": -55.4, "PBEsol": -45.2}, "principal_values_in_HSE06_MHz": [-147, 36.7, 36.5], "axis_of_b_in_HSE06": "0.99 -0.15 0.01", "quadrupole_coupling_eQVzz/h_MHz": {"HSE06": -13.2, "DD-PBE0": -13.9, "r²SCAN": -11.5, "PBEsol": -8.69}, "η_in_HSE06": 0.22}, {"nucleus": "¹⁷O", "count": 1, "place_Å": "-4.27 0.61 -0.40", "from_the_nearest_atom_with_the_most_spin_Å": 2.28, "neighbours": "4 Al at 1.86 to 2.07 Å", "spin_on_each_atom": {"HSE06": 0.141, "DD-PBE0": 0.127, "r²SCAN": 0.147, "PBEsol": 0.152}, "spin_in_its_sphere_in_HSE06": {"s": 0.005, "p": 0.124}, "isotropic_a_MHz": {"HSE06": -17.3, "DD-PBE0": -18.5, "r²SCAN": -19.2, "PBEsol": -12.0}, "core's_part_of_a_in_HSE06_MHz": 10.0, "axial_b_MHz": {"HSE06": -12.3, "DD-PBE0": -11.3, "r²SCAN": -12.7, "PBEsol": -12.4}, "principal_values_in_HSE06_MHz": [-41.8, -5.04, -4.93], "axis_of_b_in_HSE06": "0.83 -0.55 -0.11", "quadrupole_coupling_eQVzz/h_MHz": {"HSE06": 3.41, "DD-PBE0": 3.29, "r²SCAN": 3.32, "PBEsol": 3.25}, "η_in_HSE06": 0.72}, {"nucleus": "¹⁷O", "count": 1, "place_Å": "0.28 -4.70 -0.40", "from_the_nearest_atom_with_the_most_spin_Å": 2.29, "neighbours": "4 Al at 1.86 to 2.07 Å", "spin_on_each_atom": {"HSE06": 0.141, "DD-PBE0": 0.128, "r²SCAN": 0.147, "PBEsol": 0.152}, "spin_in_its_sphere_in_HSE06": {"s": 0.005, "p": 0.124}, "isotropic_a_MHz": {"HSE06": -17.2, "DD-PBE0": -18.4, "r²SCAN": -19.0, "PBEsol": -11.8}, "core's_part_of_a_in_HSE06_MHz": 10.1, "axial_b_MHz": {"HSE06": -12.3, "DD-PBE0": -11.3, "r²SCAN": -12.7, "PBEsol": -12.4}, "principal_values_in_HSE06_MHz": [-41.8, -4.91, -4.8], "axis_of_b_in_HSE06": "0.06 0.99 -0.11", "quadrupole_coupling_eQVzz/h_MHz": {"HSE06": 3.42, "DD-PBE0": 3.3, "r²SCAN": 3.31, "PBEsol": 3.25}, "η_in_HSE06": 0.73}, {"nucleus": "²⁷Al", "count": 1, "place_Å": "-0.47 -3.51 -1.76", "from_the_nearest_atom_with_the_most_spin_Å": 1.93, "neighbours": "6 O at 1.82 to 1.98 Å", "spin_on_each_atom": {"HSE06": -0.006, "DD-PBE0": -0.007, "r²SCAN": -0.005, "PBEsol": -0.003}, "spin_in_its_sphere_in_HSE06": {"s": -0.003, "p": -0.004, "d": -0.001}, "isotropic_a_MHz": {"HSE06": -12.3, "DD-PBE0": -12.6, "r²SCAN": -10.8, "PBEsol": -9.28}, "axial_b_MHz": {"HSE06": 0.65, "DD-PBE0": 0.69, "r²SCAN": 0.55, "PBEsol": 0.45}, "principal_values_in_HSE06_MHz": [-13.1, -12.8, -11.0], "axis_of_b_in_HSE06": "0.19 0.80 0.56", "quadrupole_coupling_eQVzz/h_MHz": {"HSE06": 3.18, "DD-PBE0": 3.2, "r²SCAN": 3.12, "PBEsol": 3.28}, "η_in_HSE06": 0.7}, {"nucleus": "²⁷Al", "count": 1, "place_Å": "-2.86 0.67 -1.76", "from_the_nearest_atom_with_the_most_spin_Å": 1.93, "neighbours": "6 O at 1.82 to 1.99 Å", "spin_on_each_atom": {"HSE06": -0.006, "DD-PBE0": -0.007, "r²SCAN": -0.005, "PBEsol": -0.003}, "spin_in_its_sphere_in_HSE06": {"s": -0.003, "p": -0.004, "d": -0.001}, "isotropic_a_MHz": {"HSE06": -12.1, "DD-PBE0": -12.4, "r²SCAN": -10.6, "PBEsol": -9.05}, "axial_b_MHz": {"HSE06": 0.68, "DD-PBE0": 0.71, "r²SCAN": 0.57, "PBEsol": 0.48}, "principal_values_in_HSE06_MHz": [-12.8, -12.7, -10.7], "axis_of_b_in_HSE06": "-0.51 0.67 -0.53", "quadrupole_coupling_eQVzz/h_MHz": {"HSE06": 3.21, "DD-PBE0": 3.23, "r²SCAN": 3.15, "PBEsol": 3.33}, "η_in_HSE06": 0.61}, {"nucleus": "²⁷Al", "count": 1, "place_Å": "-2.87 -2.18 -1.27", "from_the_nearest_atom_with_the_most_spin_Å": 1.87, "neighbours": "6 O at 1.84 to 2.00 Å", "spin_on_each_atom": {"HSE06": -0.004, "DD-PBE0": -0.005, "r²SCAN": -0.005, "PBEsol": -0.003}, "spin_in_its_sphere_in_HSE06": {"s": -0.002, "p": -0.004}, "isotropic_a_MHz": {"HSE06": -10.0, "DD-PBE0": -10.3, "r²SCAN": -9.78, "PBEsol": -8.34}, "axial_b_MHz": {"HSE06": 0.58, "DD-PBE0": 0.59, "r²SCAN": 0.46, "PBEsol": 0.4}, "principal_values_in_HSE06_MHz": [-10.9, -10.3, -8.87], "axis_of_b_in_HSE06": "0.34 0.83 0.44", "quadrupole_coupling_eQVzz/h_MHz": {"HSE06": -2.12, "DD-PBE0": -2.19, "r²SCAN": -1.92, "PBEsol": -1.94}, "η_in_HSE06": 0.45}, {"nucleus": "²⁷Al", "count": 1, "place_Å": "1.99 -2.09 -1.28", "from_the_nearest_atom_with_the_most_spin_Å": 1.86, "neighbours": "6 O at 1.85 to 1.99 Å", "spin_on_each_atom": {"HSE06": -0.004, "DD-PBE0": -0.004, "r²SCAN": -0.005, "PBEsol": -0.003}, "spin_in_its_sphere_in_HSE06": {"s": -0.002, "p": -0.004}, "isotropic_a_MHz": {"HSE06": -9.95, "DD-PBE0": -10.2, "r²SCAN": -9.69, "PBEsol": -8.23}, "axial_b_MHz": {"HSE06": 0.7, "DD-PBE0": 0.71, "r²SCAN": 0.57, "PBEsol": 0.51}, "principal_values_in_HSE06_MHz": [-10.7, -10.6, -8.56], "axis_of_b_in_HSE06": "0.89 0.19 -0.41", "quadrupole_coupling_eQVzz/h_MHz": {"HSE06": -2.11, "DD-PBE0": -2.2, "r²SCAN": -1.86, "PBEsol": -1.86}, "η_in_HSE06": 0.57}], "agreement_between_methods": {"about": "Each is against HSE06. The overlap is 1 − Σ|s − s′|/Σ(|s| + |s′|) over all atoms, and is 1 where their spins are the same. The counts and the mean are over the shells above that have a principal value of 5 MHz or more in HSE06, and the mean is of the changes' sizes, in the principal value whose axis lies nearest to that of HSE06's largest.", "DD-PBE0": {"overlap_of_the_atoms'_spins": 0.97, "shells_with_the_same_sign_of_a": "7 of 8", "same_strongest_shell": true, "mean_change_in_the_largest_principal_value_percent": 5}, "r²SCAN": {"overlap_of_the_atoms'_spins": 0.92, "shells_with_the_same_sign_of_a": "8 of 8", "same_strongest_shell": true, "mean_change_in_the_largest_principal_value_percent": 10}, "PBEsol": {"overlap_of_the_atoms'_spins": 0.81, "shells_with_the_same_sign_of_a": "8 of 8", "same_strongest_shell": true, "mean_change_in_the_largest_principal_value_percent": 27}}, "host_crystal": {"space_group": "R-3c", "primitive_cell_Å": ["-4.7596 0.0000 0.0000", "2.3798 -4.1219 0.0000", "-2.3798 1.3740 4.3321"], "supercell_matrix": [[-2, -3, -1], [0, 2, -1], [3, 0, -1]], "nearest_image_Å": 12.7}, "run_times": ["a rough start in PBEsol or PBEsol+U, an HSE06 relaxation, and the couplings in HSE06 and then in the three other methods, in VASP (189 atoms): 3,655 s on 16 vCPUs (AMD EPYC).", "a rough start in PBEsol or PBEsol+U and an HSE06 relaxation of the other state, in VASP (189 atoms): 2,746 s on 16 vCPUs (AMD EPYC)."]}